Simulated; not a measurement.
{"formula": "Tl2(IO3)3", "space_group": "P-1", "property": "point defect", "of": {"defect": "C on O's site", "site": ["O", "2i", 0.4665, 0.6195, 0.8097]}, "method": {"name": "r²SCAN supercell at one k-point, searched from several starting structures in PBEsol, corrected for its size, and set against HSE06's band edges", "program": "VASP 6.6.1, with our DFT code for the band edges and the permittivity, and pydefect 0.10.1 for the correction", "known_error": "Twenty-four acceptors' levels were 0.26 eV from measured ones on average, and mostly too deep; formation energies were 0.5 eV off for Schottky and Frenkel pairs, nearly all in halides, and a like calculation of neutral oxygen vacancies was 0.8 eV off."}, "notes": ["Charges from 0 to −2 were calculated, in a supercell of 84 atoms whose images lie 11.5 Å apart. There, at one mean-value k-point, away from Γ, VASP relaxed ten defect structures with PBEsol, and then, with r²SCAN, the best at each charge that the defect held. A relaxation stops, often at its first step in the second functional, once it is predicted to gain under 4 meV more in the first or 8 meV in the second, and that gain is counted. One that runs out of steps may have up to 50 meV left. The size correction (after Kumagai and Oba) uses a static permittivity of 11.2 to 18.8 by axis. Of three sites it is on the one that is lowest at a charge of −2, by 0.52 and 0.58 eV in PBEsol. Its other charges were started only there, and on another site its levels may differ. Of the nine sites that O has, only three were calculated.", "Only the nearest neighbours are listed, so longer bonds may be left out.", "The remaining notes are on the crystal's structure and ground state.", "The gap in r²SCAN is typically 20 to 30% too narrow, by our tests."], "caution": "Some of these results are doubtful; see the notes after them.", "values": {"stable_charges": null, "transition_levels": null, "formation_energy_with_fermi_level_at_valence_band_top_eV": null, "formation_energy_with_fermi_level_in_mid_gap_eV": null}, "structure": {"cell": {"a": 7.129, "b": 7.147, "c": 10.664, "alpha": 87.61, "beta": 72.51, "gamma": 72.22}, "sites": [["Tl", "1a", 0, 0, 0], ["Tl", "1e", 0.5, 0.5, 0], ["Tl", "2i", 0.1652, 0.0381, 0.5979], ["I", "2i", 0.034, 0.5246, 0.8108], ["I", "2i", 0.4129, 0.4474, 0.3686], ["I", "2i", 0.4463, 0.9645, 0.1926], ["O", "2i", 0.0426, 0.5487, 0.3213], ["O", "2i", 0.081, 0.2112, 0.1817], ["O", "2i", 0.1577, 0.5466, 0.0491], ["O", "2i", 0.2859, 0.1461, 0.8118], ["O", "2i", 0.3219, 0.8375, 0.326], ["O", "2i", 0.3384, 0.5608, 0.61], ["O", "2i", 0.4145, 0.1987, 0.4112], ["O", "2i", 0.4335, 0.827, 0.0536], ["O", "2i", 0.4665, 0.6195, 0.8097]], "relaxed_in": "r²SCAN", "starting_structure": "a calculated one from the Materials Project"}, "ground_state": {"method": "r²SCAN", "program": "our DFT code", "energy_above_hull_meV_per_atom": 0, "magnetic_order": "none"}, "notes_on_the_results": {"notes": ["The band edges are HSE06's, by our DFT code, 3.0 eV apart. Aligned by the mean electrostatic potential, HSE06's valence-band top lies 0.41 eV below r²SCAN's, and its conduction-band bottom 0.30 eV above r²SCAN's, whose gap is 2.26 eV with the supercell's settings. These values leave out spin–orbit coupling, which hardly changes the ground state's gap. Unless it is said below, a deep level stays put while those edges move, so its depth changes by that edge's shift.", "The defect's levels aren't settled, since at a charge of 0 the whole cell rearranged. Started from the same rearrangement, the perfect supercell gains nothing that matters in PBEsol, so the rearrangement is the defect's own, and reaches too far for this cell.", "The study goes on without counting those runs of the defect, so none of the numbers below is settled. That leaves no calculated state at a charge of 0, though one there may be stable. It may lie far lower, so any formation energy below may be far too high, and any charge beyond those that were calculated is a guess. As the Fermi level rises through the gap, the defect's charge goes from 0 to −1, then −2. (0/−1) isn't settled: at a charge of 0, a state that holds its hole may be missing. (−1/−2) lies 2.35 eV above the valence-band top and 0.61 eV below the conduction-band bottom. It isn't known whether the defect can turn positive.", "At a charge of −2, it has 1 I at 1.95 Å and 1 Tl at 2.14 Å, where O had 1 I at 1.85 Å and 1 Tl at 2.22 Å, and lies 0.5 Å off the site. At a charge of −1, with one unpaired electron and 72% of the atoms' spin on one C, it has 1 I at 2.07 Å and 1 Tl at 2.17 Å, where O had 1 I at 1.85 Å and 1 Tl at 2.22 Å, and lies 0.4 Å off the site.", "Formation energy, not settled: 10.18 eV with the Fermi level in mid-gap (11.51 eV or less at the valence-band top and 8.09 eV at the conduction-band bottom), with chemical potentials, counted from the elements at 0 K, of −3.92 eV for C and −0.09 eV for O, in equilibrium with solid Tl(IO₃)₃ from the Materials Project, solid CO₂ from the Materials Project and solid Tl₆IO₁₂ from Alexandria. By these energies the crystal can't form from I₂ and O₂ at 1000 K and 1 bar (−1.06 eV for I and −1.10 eV for O), so the growth that needs the least of those gases is taken, whether or not it is the best.", "At a charge of −2 the defect can capture a hole from the valence-band top, which frees 2.35 eV. Its luminescence isn't settled, since its levels aren't, so these numbers are only for information. The atoms then move, by 4.1 amu^½ Å in mass-weighted distance, and give 0.82 eV to phonons, so the emission peaks at 1.53 eV. Of that relaxation, 0.26 eV is the correction for the cell's size, mostly for the ions' polarisation beyond it. The motion and its forces are only those within the cell. By the forces that set off that motion, the phonons' mean energy is 48 meV, and so the Huang–Rhys factor is 17. That makes the band 0.47 eV wide at half its height in the cold, and 0.55 eV at 300 K. The two states' parabolas cross 0.71 eV up, which is the classical barrier to capture without light. Any error in HSE06's gap passes into these energies.", "At a charge of 0 at least one starting structure didn't settle, or rearranged the whole cell, and is left out.", "These further numbers aren't settled. A state at a charge of 0 isn't counted, since the whole cell rearranged. If it is counted, then by r²SCAN's own states, at 0, −1 and −2, (0/−1) lies 1.87 eV inside the conduction band, and the charge is 0 throughout the gap. The formation energy in mid-gap is then 6.83 eV, under the conditions of growth that favour the defect most."]}, "run_times": {"this_property": ["Our DFT code, r²SCAN single point, 2 runs (28 atoms): 10 s (24 k-points) and 15 s (90 k-points) on 16 vCPUs.", "Our DFT code, HSE06 single point with band energies (28 atoms, 24 k-points, bands at 5 k-points): 4.7 min on 32 vCPUs (Intel Xeon).", "Our DFT code, r²SCAN single point with band energies (28 atoms, 48 k-points, bands at 4 k-points): 11 s on 16 vCPUs (AMD EPYC).", "Our DFT code, r²SCAN DFPT Γ-point phonons, permittivity and Born charges with their ground state (28 atoms, 32 k-points, further k-points of its own for the field's response): 96 s on 16 vCPUs (AMD EPYC).", "pydefect, finite-size charge corrections, 29 runs: 2 to 7 s each on 4 vCPUs, summing to 93 s.", "Its runs, timed or not, include those on the perfect crystal, and any on an element, but not those behind its hull of competing phases."]}}